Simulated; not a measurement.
{"formula": "Hf2MoCo", "space_group": "P4/mmm", "property": "plasma frequency and Fermi velocity", "method": {"name": "r²SCAN", "program": "The DFT code and BoltzTraP2 26.3.1", "known_error": "In our tests on 28 metals, its plasma frequencies missed the measured ones by 13% in the median and were mostly too high, most of all in the magnets Fe and FeSn, at 1.7 and 2.6 times the measured."}, "notes": ["BoltzTraP2 interpolated the bands from 960 irreducible k-points. The sums over the Fermi surface are at 300 K, without spin–orbit coupling. The plasma frequency is Drude's, unscreened. All electrons are taken to have one mean free path λ, which isn't calculated. Correlations that make electrons heavier are left out.", "These are the figures of the magnetic order that is given, and can change much with that order.", "The remaining notes are on the crystal's structure and ground state.", "r²SCAN puts the magnetic metals Cr, Fe and Co too low in energy beside many of their compounds, so one that has been made can seem unstable, most of all where that element is among its competing phases.", "r²SCAN can give a metal moments that are too large, or that the real one lacks, and can choose the wrong order."], "structure": {"cell": {"a": 4.567, "c": 3.245}, "sites": [["Hf", "2e", 0, 0.5, 0.5], ["Mo", "1a", 0, 0, 0], ["Co", "1c", 0.5, 0.5, 0]], "relaxed_in": "r²SCAN", "starting_structure": "a calculated one from the Alexandria database"}, "values": {"plasma_frequency_eV": 4.51, "rms_fermi_velocity_1e5_m_per_s": 4.13, "resistivity_times_mean_free_path_1e-16_ohm_m2": 11.1, "lowest_plasma_frequency_eV": 4.03, "highest_plasma_frequency_eV": 5.34, "resistivity_times_mean_free_path_along_best_axis_1e-16_ohm_m2": 8.15, "resistivity_times_mean_free_path_along_worst_axis_1e-16_ohm_m2": 13.6}, "ground_state": {"method": "r²SCAN", "program": "dft", "energy_above_hull_meV_per_atom": 123, "magnetic_order": "antiferromagnetic"}, "notes_on_the_results": {"notes": ["The plasma frequency is 4.03 eV in the ab plane and 5.34 along c, with a root mean square of 4.51. On their own k-mesh, these sums have 0.77 states per eV and atom at the Fermi level.", "The resistivity times λ is 13.6 × 10⁻¹⁶ Ω m² in the ab plane and 8.15 along c, with a harmonic mean of 11.1."]}, "run_times": {"this_property": ["r²SCAN single point with band energies, 8 runs (8 atoms, 1,584 k-points, spin-polarised): from 22 s (bands at 480 k-points) to 66 s (bands at 320 k-points) on 16 vCPUs, summing to 6.1 min.", "BoltzTraP2, band interpolation and Boltzmann transport, 4 runs (8 atoms, 16 bands): from 9 s (66 irreducible k-points) to 16 s (960 irreducible k-points) on 4 vCPUs (AMD EPYC), summing to 43 s.", "Together these used 1.7 vCPU-hours."]}}